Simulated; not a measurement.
{"formula": "Zr5Rh3", "space_group": "P6_3/mcm", "property": "Bader charges", "method": {"name": "r²SCAN, with Bader's analysis of the density", "program": "our DFT code", "known_error": "In our tests on over 100 crystals, our DFT code's and VASP's mean charges of an element differed by 0.01 e in the median, and by about 0.3 e at most, in perchlorates, where our DFT code's match a calculation with all the electrons."}, "notes": ["Sites are numbered by element in the order of the structure's list, and are given only where an element's atoms differ by 0.05 e or more.", "A Bader charge is not an oxidation state: in a salt it's usually smaller, and in an alloy it also counts how the atoms share the space.", "Our own script averages the atoms' charges, and gives any maximum of the density on a bond between two like atoms of a non-metal or metalloid to those atoms.", "Electrons between the atoms, as in an electride, count as an atom's unless the density has a maximum there."], "values": {"mean_charges_e": {"Zr": 1.26, "Rh": -2.1}, "charges_of_unlike_sites_e": {"Zr1": 1.22, "Zr2": 1.28}, "mean_basin_volumes_Å3": {"Zr": 15.8, "Rh": 24.9}}, "structure": {"cell": {"a": 8.017, "c": 5.527}, "sites": [["Zr", "4d", "1/3", "2/3", 0], ["Zr", "6g", 0.2407, 0, 0.25], ["Rh", "6g", 0.604, 0, 0.25]], "relaxed_in": "r²SCAN", "starting_structure": "a calculated one, made by putting other elements into a structure from the Materials Project or the Crystallography Open Database and relaxing it with the learned potential PET-OMat"}, "ground_state": {"method": "r²SCAN", "program": "our DFT code", "energy_above_hull_meV_per_atom": 19, "magnetic_order": "none"}, "run_times": {"this_property": ["Our DFT code, r²SCAN single point with Bader charges (16 atoms, 324 k-points): 40 s on 4 vCPUs (AMD EPYC)."]}}